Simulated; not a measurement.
{"formula": "HfPdZn", "space_group": "P4/mmm", "property": "orbital make-up of the electronic states", "method": {"name": "r²SCAN, with Löwdin's projections of the states", "program": "our DFT code", "known_error": "In our tests on 61 crystals, our DFT code and VASP agreed within 0.05 eV on a centre and 1 point on a share nine times in ten, but another choice of orbitals often changes a share by 10 to 60% of itself, and typically moves a centre by 0.1 eV, or by 0.3 for an early metal's d and 0.7 for a metal's p."}, "notes": ["Our DFT code projects the states on free atoms' orbitals, made orthogonal by Löwdin's method, and our own script averages over energy, so counts and shares are approximate.", "A shell's centre is the mean energy of the middle 80% of its filled states, over all its element's atoms, and its marks are the means around their 10% and 90% points. Its count includes its share of the bonds, so a formally empty shell has one too.", "In our tests against measurement (in arXiv:1505.05245 and arXiv:2007.11150), r²SCAN put the d states of Zn and Cd 1.6 to 3.2 eV too high.", "Energies are from the Fermi level, and states are counted down to −12 eV, or −17 for Hf 5d and Zn 3d. A shell may have gaps between its marks, so its centre is a mean and needn't be a level. Weight in a distant band can pull a mark far out, and the centre too.", "Densities of states are of both spins, and are converged to about 5%, except beside narrow peaks and in dips. Those at the Fermi level are averaged over about 0.1 eV, so beside a steep edge they take in its tail.", "The rest of the states lies in shells that aren't named, such as most elements' outer s, or in no orbital, as between the atoms. Most metals' empty p shells aren't projected on, so their neighbours' counts and shares take in part of that weight.", "These states are calculated without spin–orbit coupling, which would split Hf 5d."], "caution": "The crystal's structure or ground state is in some doubt; see the notes after the results.", "values": {"filled_shells": {"Hf 5d": {"electrons_per_atom": 3.3, "centre_eV": -2.78, "lower_mark_eV": -6.0, "upper_mark_eV": -0.6}, "Pd 4d": {"electrons_per_atom": 9.3, "centre_eV": -4.13, "lower_mark_eV": -5.5, "upper_mark_eV": -2.8}, "Zn 3d": {"electrons_per_atom": 9.9, "centre_eV": -7.91, "lower_mark_eV": -8.1, "upper_mark_eV": -7.6}}, "states_at_the_fermi_level_per_eV_per_atom": 0.29, "mean_states_per_eV_per_atom_in_ranges_from_the_fermi_level": {"−1.5 to 0 eV": 0.38, "−0.3 to 0 eV": 0.24, "0 to 0.3 eV": 0.35, "0 to 1.5 eV": 0.7}, "shares_at_the_fermi_level_percent": {"Hf 5d": 66, "Pd 4d": 8, "Zn 3d": 1, "the rest": 25}, "states_at_the_fermi_level_per_eV_per_atom_of_its_element": {"Hf 5d": 0.57, "Pd 4d": 0.07, "Zn 3d": 0.009}}, "structure": {"cell": {"a": 3.335, "c": 8.919}, "sites": [["Hf", "1a", 0, 0, 0], ["Hf", "1d", 0.5, 0.5, 0.5], ["Pd", "2g", 0, 0, 0.3267], ["Zn", "2h", 0.5, 0.5, 0.1776]], "relaxed_in": "r²SCAN", "starting_structure": "a calculated one from the Open Quantum Materials Database"}, "ground_state": {"method": "r²SCAN", "program": "our DFT code", "energy_above_hull_meV_per_atom": 37, "magnetic_order": "none"}, "notes_on_the_results": {"notes": ["Within 1.5 eV of the Fermi level the density of states, per eV and atom and averaged over about 0.1 eV, is highest (0.94) at +1.15 eV. Within 1.5 eV of the Fermi level it is lowest (0.21) at −0.30 eV.", "The remaining notes are on the crystal's structure and ground state.", "The crystal lies 37 meV per atom above another structure of this formula, one from OQMD in space group Cmcm."]}, "run_times": {"this_property": ["Our DFT code, r²SCAN single point with density of states (6 atoms, 484 k-points, 3,200-point k-mesh for the density of states): 71 s on 4 vCPUs (Intel Xeon)."]}}